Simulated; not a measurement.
{"formula": "La2IrPd3Ge4", "space_group": "P4mm", "property": "optical response and colour of a metal", "method": {"name": "r²SCAN", "program": "dft", "known_error": "In our tests on 21 metals, its reflectance near 633 nm missed the measured one by 4 percentage points in the median, but by 19 to 28 in copper, TiN and AuAl₂, and in an earlier test by 38 in VN."}, "notes": ["The spectrum is that of independent particles, without local fields or spin–orbit coupling. The free electrons' damping isn't calculated, but taken as 0.1 eV. The transitions between bands are smeared by 0.1 eV, and their lifetimes, which would smooth peaks and dips, are left out.", "A reflectance is a flat surface's at normal incidence, and the colour is that of its mirror reflection in daylight. They and ε are means over polarisations. The film is free-standing and has that mean ε, and the sunlight is AM1.5G. The sphere is far smaller than the wavelength, and a value for a range is a mean over photon energy.", "r²SCAN misplaces the f levels of La, so the transitions from or to them are unreliable.", "The lowest plasmon is taken as the first energy at which ε₁ rises through zero with an ε₂ under 2, or under 5 if that zero is sharp. The strongest peak of energy loss can lie far higher. Over 8 eV ε₁ often grazes zero, so the plasmon can be many eV wide, and another zero could have counted. Its energy hasn't been tested against measurement."], "values": {"unscreened_plasma_energy_of_free_electrons_eV": 4.17, "least_unscreened_plasma_energy_over_polarisations_eV": 2.37, "polarisation_of_plasmon_and_onset": "across c", "lowest_plasmon_eV": 13.06, "interband_onset_eV": null, "reflectance_percent": {"450 nm": 36, "550 nm": 40, "633 nm": 54, "650 nm": 55}, "permittivity_at_633_nm": {"ε1": -4.4, "ε2": 9.7}, "interband_ε2": {"0.5 eV": 78, "0.75 eV": 60, "1 eV": 33, "1.25 eV": 24, "1.5 eV": 17, "2 eV": 9.3, "3 eV": 8.4, "5 eV": 8.2}, "plasmonic_quality_−ε1/ε2_at_633_nm": 0.46, "colour_CIELAB": {"L*": 72, "a*": 7, "b*": 9, "C*": 11}, "sunlight_absorbed_by_an_opaque_piece_percent": 41, "daylight_through_a_10_nm_film_percent": 44, "width_of_hyperbolic_range_eV": 0.0, "absorption_of_a_small_sphere_in_water_um2_per_um3": {"400 to 700 nm": 24, "700 to 1350 nm": 6.2}, "mean_interband_ε2_from_800_to_2500_nm": 40}, "structure": {"cell": {"a": 4.41, "c": 9.938}, "sites": [["La", "1a", 0, 0, 0], ["La", "1b", 0.5, 0.5, 0.4885], ["Ir", "1a", 0, 0, 0.3652], ["Pd", "1b", 0.5, 0.5, 0.1202], ["Pd", "2c", 0.5, 0, 0.7427], ["Ge", "1a", 0, 0, 0.6112], ["Ge", "1b", 0.5, 0.5, 0.8688], ["Ge", "2c", 0.5, 0, 0.2456]], "relaxed_in": "r²SCAN", "starting_structure": "a calculated one from the Materials Project"}, "ground_state": {"method": "r²SCAN", "program": "dft", "energy_above_hull_meV_per_atom": 4, "magnetic_order": "none"}, "notes_on_the_results": {"notes": ["The free electrons' plasma energy is 4.17 eV (4.8 across c and 2.4 along c). The plasmon is given for light polarised across c, where the crystal conducts best. That polarisation's ε₁ first rises through zero at 2.24 eV, but with an ε₂ of 8.3 that is too damped to count as a plasmon. The lowest zero that is sharp, or has little loss, is the plasmon at 13.06 eV.", "For light polarised across c, the ε₂ of the transitions between bands is already over 1 at 0.3 eV, the lowest energy that is looked at, so no onset is given. A clear window, in which it stays under 1 just above the plasmon, is looked for only where the plasmon lies under 5 eV.", "At 633 nm, depending on the polarisation, it reflects 50% across c and 60% along c, a contrast of 10 points.", "The absorption of a small sphere of it in water has no strong, clear peak between 0.5 and 5 eV, but rises to 54 μm² per μm³ by 5 eV. The sphere's plasmon needs ε₁ near −3.5 and a small ε₂.", "From 5.39 eV to 5.79 eV, ε₁ is negative for one polarisation and positive for another, and that is the widest of several such stretches. But to count as hyperbolic it has to be larger in size than ε₂ in both, and no such range is 0.05 eV wide. Within that stretch it comes nearest at 5.60 eV, where ε is 0.76 + 6.8i across c and −0.77 + 7.0i along c."]}, "run_times": {"this_property": ["r²SCAN single point with independent-particle optics (10 atoms, 294 k-points, 147-point k-mesh for the optics, 179 bands, k·p interpolation between the k-points): 90 s on 4 vCPUs (AMD EPYC)."]}}